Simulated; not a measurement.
{"formula": "Mg2CdZnSe4", "space_group": "I-42m", "property": "point defect", "of": {"defect": "F on Se's site"}, "method": {"name": "HSE06 supercell at one k-point, with the atoms held where r²SCAN+rVV10 left them after a search in PBEsol, and corrected for its size", "program": "VASP 6.6.1, with our DFT code for the band gap and the permittivities, and pydefect 0.10.1 for the correction", "known_error": "Twenty donors' levels were 0.13 eV from measured ones on average, but the eight deeper than 0.1 eV were 0.3 off and the worst 1.2."}, "notes": ["Charges from +1 to −1 were calculated, in a supercell of 48 atoms whose images lie 11.0 Å apart. There, at one mean-value k-point, away from Γ, VASP relaxed twelve defect structures with PBEsol, and then, with r²SCAN+rVV10, the best at each charge that the defect held. A relaxation stops, often at its first step in the second functional, once it is predicted to gain under 4 meV more in the first or 8 meV in the second, and that gain is counted. One that runs out of steps may have up to 50 meV left. The size correction (after Kumagai and Oba) uses a static permittivity of 7.9 to 8.1 by axis.", "Only the nearest neighbours are listed, so longer bonds may be left out.", "The remaining notes are on the crystal's structure and ground state.", "The gap in r²SCAN+rVV10 is typically 20 to 30% too narrow, by our tests."], "caution": "Some of these results are doubtful; see the notes after them.", "structure": {"cell": {"a": 5.918, "c": 11.706}, "sites": [["Mg", "4d", 0, 0.5, 0.25], ["Cd", "2a", 0, 0, 0], ["Zn", "2b", 0, 0, 0.5], ["Se", "8i", 0.2359, 0.2359, 0.3755]], "relaxed_in": "r²SCAN+rVV10", "starting_structure": "a calculated one from the Alexandria database"}, "values": {"host_band_gap_eV": 2.71, "stable_charges": [1, -1], "transition_levels": [{"charges": "+1/-1", "above_valence_band_eV": 2.33, "below_conduction_band_eV": 0.38}]}, "ground_state": {"method": "r²SCAN+rVV10", "program": "our DFT code", "energy_above_hull_meV_per_atom": 20, "magnetic_order": "none"}, "notes_on_the_results": {"notes": ["VASP then ran HSE06 on three of the defect's structures and on the perfect cell, with the atoms held. Those are the states that were stable in r²SCAN or might become so, and the hybrid hasn't tested any other charge. The valence-band top is the perfect cell's highest level, moved by r²SCAN's step from its k-point to the true top, and the gap of 2.7 eV is HSE06's by our DFT code.", "As the Fermi level rises through the gap, the defect's charge goes from +1 to −1. (+1/−1) lies 2.33 eV above the valence-band top and 0.38 eV below the conduction-band bottom. It takes more than one electron at once (negative U), and there the charge 0 lies 0.33 eV higher.", "Counting from the valence-band top, the study from r²SCAN+rVV10's energies, in the same gap, has (+1/−1) at 2.15 eV.", "At a charge of +1, it has 2 Mg at 1.91 Å, where Se had 1 Zn at 2.45 Å, 2 Mg at 2.56 Å and 1 Cd at 2.65 Å (of which 1 Cd is now 3.82 Å away and 1 Zn is now 3.65 Å away), and lies 0.8 Å off the site. At a charge of −1, it has 2 Mg at 1.89 Å, where Se had 1 Zn at 2.45 Å, 2 Mg at 2.56 Å and 1 Cd at 2.65 Å (of which 1 Cd is now 3.18 Å away and 1 Zn is now 3.28 Å away), and lies 1.5 Å off the site, and one Cd atom has moved 0.9 Å towards the defect's site.", "HSE06 often makes so wide a gap too narrow, by a few tenths of an eV or, in the widest, by over 2 eV, so levels may lie further from one edge or both than is given, and one just inside the true gap may be missed."]}, "run_times": {"this_property": ["Our DFT code, r²SCAN single point, 2 runs (8 atoms): 6 s (75 k-points) and 11 s (200 k-points) on 4 vCPUs.", "Our DFT code, r²SCAN single point with band energies, 3 runs (8 atoms): from 5 s (75 k-points, bands at 3 k-points) to 17 s (75 k-points, bands at 49 k-points) on 4 vCPUs, summing to 30 s.", "Our DFT code, HSE06 single point (8 atoms, 75 k-points): 55 s on 16 vCPUs (AMD EPYC).", "Our DFT code, r²SCAN DFPT Γ-point phonons, permittivity and Born charges with their ground state (8 atoms, 75 k-points, further k-points of its own for the field's response): 23 s on 16 vCPUs (AMD EPYC).", "pydefect, finite-size charge corrections, 17 runs: 2 to 4 s each on 4 vCPUs (AMD EPYC), summing to 50 s.", "Its runs, timed or not, include those on the perfect crystal, and the semilocal search for the defect's structures."]}}